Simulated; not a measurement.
{"formula": "KOs2O6", "space_group": "Fd-3m", "property": "relaxed structure and ground state", "method": {"name": "vdW-DF-cx", "program": "VASP 6.6.1", "in_general": "The crystal is relaxed with density functional theory in VASP, a plane-wave PAW code, using vdW-DF-cx, a nonlocal van der Waals functional, with spin. DFT starts from a learned potential's guess (PET-MAD or PET-OMat) where that lies near the starting structure, and from the starting structure too where the guess goes far. A few collinear magnetic orders are tried wherever a moment survives, and the relaxation keeps the starting symmetry unless such an order lowers it. All this is at 0 K, for perfectly ordered crystals, without zero-point energy, spin–orbit coupling or a Hubbard U. VASP gives the energies, forces and stresses, and our own optimiser moves the atoms and the cell, with the stress corrected for the finite cutoff."}, "values": {"volume_Å3_per_atom": 14.39, "density_g_per_cm3": 6.61, "formation_energy_eV_per_atom": -1.268, "band_gap_eV": 0.0, "magnetic_order": "none"}, "structure": {"origin_choice": 2, "cell": {"a": 10.119}, "sites": [["K", "8a", 0.125, 0.125, 0.125], ["Os", "16d", 0.5, 0.5, 0.5], ["O", "48f", 0.434, 0.125, 0.125]], "relaxed_in": "vdW-DF-cx", "starting_structure": "a measured one from the Crystallography Open Database", "before_relaxation": {"space_group": "Fd-3m", "origin_choice": 2, "cell": {"a": 10.086}, "sites": [["K", "8a", 0.125, 0.125, 0.125], ["Os", "16d", 0.5, 0.5, 0.5], ["O", "48f", 0.436, 0.125, 0.125]]}}, "measured": ["Measured at an unlisted temperature: a = 10.086 Å (Journal of Solid State Chemistry 179, 336, 2006; COD 1529026). The relaxed volume is 1.0% larger. In the measured cell, the relaxed fractional coordinates put every atom within 0.02 Å of its measured place."], "notes_on_the_results": {"notes": ["Relaxed KOs₂O₆: space group Fd-3m, 18 atoms in the primitive cell, 14.39 Å³ per atom, 6.61 g/cm³", "Neighbours: K has 18 O (6 at 3.13 and 12 at 3.63 Å). Os has 6 O at 1.91 Å [OsO₆ octahedron]. O has 2 Os at 1.91 Å (139° apart) and 3 K (1 at 3.13 and 2 at 3.63 Å). The shortest Os–Os distance is 3.58 Å.", "Formation energy: −1.268 eV per atom, from bcc K (space group Im-3m), hcp Os (space group P6_3/mmc) and O₂ molecules.", "Magnetism: no moments. No lower state came from starting with parallel or opposed spins.", "Band gap (vdW-DF-cx): none, so it is a metal. The density of states at the Fermi level, averaged over about 0.1 eV, is 0.32 per eV per atom."]}, "run_times": {"this_calculation": ["VASP, vdW-DF-cx single point, 7 runs: from 44 s (18 atoms, 4×4×4 k-mesh, light settings) to 5.7 min (36 atoms, 32 k-points, spin-polarised, light settings) on 32 vCPUs, summing to 18 min.", "The learned potential PET-OMat, finite-difference Hessian to precondition DFT's relaxation (18 atoms): 9 s on 4 vCPUs (AMD EPYC).", "VASP, vdW-DF-cx relaxation (18 atoms, 5×5×5 k-mesh, 3 steps): 2.0 min on 32 vCPUs (AMD EPYC).", "VASP, vdW-DF-cx single point with band energies (18 atoms, 6×6×6 k-mesh, bands at 32 k-points): 3.1 min on 32 vCPUs (AMD EPYC).", "Together these used 12 vCPU-hours."]}}